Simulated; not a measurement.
{"material": "amorphous SiO₂/largely crystalline HfO₂ with an oxide layer of 75% Y and 25% Sr", "family": "dipole layers between amorphous silica and largely crystalline hafnia", "design": {"dopant": "Sr", "codopant": "Y", "share": 75}, "added_cations_1e14_per_cm2": {"Sr": 1.81, "Y": 5.44}, "method": "Learned potentials made this structure. NEP89 quenched the two films, and PET-MAD relaxed them, and then, with every mass set to 25 u, melted the middle of the stack at 5000 K, held it at 3200 K for 4.5 ps, cooled it to 1400 K in 9 ps and then to 100 K, and relaxed it. r²SCAN at 500 eV (PAW, Γ point, dipole correction) then relaxed it for up to 12 steps, towards 0.12 eV/Å. Atoms tagged 0 stayed where the potentials put them, and those tagged 2 moved as one body. The undoped stacks' and crystalline oxides' values were calculated beforehand in the DFT code, with the same PAW files. A threshold shift is the vacuum step of a blank, which is the same stack with a layer of HfO₂, less this stack's.", "check_against_measurements": "This method missed its check: for six elements, differences between mean shifts were 0.32 V off, where 0.25 was allowed and predicting no change gives 0.44. That supports a large change's direction, and not its size. The other quantities are unchecked. Measured with Sr alone, in other stacks: the most negative of five caps of unknown dose (Kirsch et al., Applied Physics Letters, 2008), whose shifts were 0.25 to 0.6 V in size (Sivasubramani et al., VLSI Symposium 2007). Measured with Y alone, in other stacks: −0.14 V for 0.1 nm of its oxide, and −0.22 V for 0.7 nm (Zheng et al., IEEE Transactions on Electron Devices, 2022).", "limits": "There is no silicon channel, gate metal or fixed charge, and the layer was put at the interface by hand. The potentials have no explicit long-range electrostatics. PET-MAD's energies favour large dipoles more than r²SCAN's do, so it probably exaggerates differences between layers. The slab's free faces can set its gap. The melt's height is fixed by an assumed volume for each oxide, which the added thickness mostly repeats.", "note": "This is one small glass. Its step scatters from glass to glass by 0.6 to 1.2 V, depending on the layer, so only the mean of many is a prediction. A state's shares are as the DFT code divides it among the atoms, and another division would give other shares.", "zero_of_the_shifts": "The blank only adds HfO₂ to HfO₂, which should shift nothing, yet its vacuum step lies 0.26 ± 0.05 V from that of the stack with no layer, for an unknown cause. So the zero of these shifts is unsure by about that much, and those from the blank were mostly more negative than the measured ones.", "threshold_shift_of_all_cells_V": {"mean": -0.587, "standard_error": 0.08, "cells": 128, "mean_from_the_stack_with_no_layer": -0.322}, "r2SCAN": {"vacuum_step_hafnia_less_silica_eV": 0.775, "slab_gap_eV": 3.056, "highest_filled_state_shares": {"O": 0.92, "Si": 0.0, "Hf": 0.05, "Y": 0.03, "Sr": 0.0}, "lowest_empty_state_shares": {"O": 0.7, "Si": 0.25, "Hf": 0.0, "Y": 0.02, "Sr": 0.03}, "threshold_shift_V": -2.774, "largest_force_left_eV_per_angstrom": 0.104, "dopants": {"Sr": {"effective_coordination_number": 4.43, "oxygen_bond_angstrom": 2.517, "share_of_its_oxygens_on_Si": 0.73, "share_of_its_oxygens_on_Hf": 0.36}, "Y": {"effective_coordination_number": 5.87, "oxygen_bond_angstrom": 2.288, "share_of_its_oxygens_on_Si": 0.41, "share_of_its_oxygens_on_Hf": 0.66}}, "Si_O_Si_bridges": 40, "oxygens_on_one_Si": 15, "O_O_bonds": 0}, "HSE06_on_that_structure": {"vacuum_step_hafnia_less_silica_eV": 0.723, "slab_gap_eV": 4.024}, "structure_from_the_learned_potentials": {"cell_angstrom": [10.5, 10.5, 29.0], "elements": "O O O O Si O O Si O O O Si O O Si O O Si O O O O O O O O O O Si O Si O Si O O Si O Si O O O O Si O Si O O Si O O Si Si Si O O Si O O O O O Si Si O Si Si O Si Si Si O O O O O O O O O O O Hf Hf O Hf Hf O O O O O O O O O O O O O Hf O Hf O Hf O O O Hf O O O O Hf O O O O O Hf O Hf O Hf Hf Hf Hf Hf Hf Hf Hf O O O Hf Hf O O Hf O O O Hf O Hf Y O Sr O O O Y O Y O O O Y O O Sr O Y Y", "tags": "1011110101001111001100110100100110001000100101010101011100000001010010011121111122212121112221212222221212111222111122121121111121221222222211121111111111111111111", "positions_angstrom": [[1.214, 1.763, 9.902], [8.316, 8.392, 5.33], [5.028, 1.826, 18.029], [2.078, 2.258, 12.377], [0.908, 1.615, 11.571], [8.572, 4.479, 12.268], [6.318, 6.711, 5.151], [4.056, 0.253, 14.483], [1.421, 1.264, 5.405], [9.766, 10.104, 15.002], [6.534, 1.057, 5.83], [5.37, 5.598, 5.843], [3.79, 9.8, 9.945], [4.252, 5.445, 9.712], [8.843, 7.489, 10.763], [2.568, 4.92, 16.54], [9.181, 1.003, 5.472], [1.27, 0.757, 8.702], [9.974, 8.201, 11.619], [6.14, 4.94, 11.489], [0.269, 9.429, 5.606], [5.67, 9.144, 5.638], [7.723, 6.973, 11.852], [3.124, 7.55, 8.718], [2.613, 5.385, 7.446], [4.594, 7.079, 11.937], [7.86, 4.992, 8.008], [8.038, 2.604, 7.188], [4.601, 5.59, 11.345], [3.978, 0.631, 5.606], [2.709, 4.539, 6.062], [9.316, 6.3, 9.813], [2.566, 8.704, 9.69], [3.137, 3.019, 6.359], [5.168, 0.045, 7.904], [8.206, 8.943, 8.23], [1.396, 9.662, 9.077], [0.126, 0.5, 5.989], [1.202, 4.577, 5.47], [2.591, 0.856, 7.775], [9.931, 2.239, 11.83], [9.595, 8.329, 7.652], [6.825, 8.054, 5.913], [3.809, 4.513, 12.249], [2.78, 1.459, 6.274], [4.493, 1.875, 9.851], [8.992, 4.563, 5.668], [7.33, 5.476, 12.525], [10.44, 6.802, 5.678], [5.005, 10.494, 15.819], [10.389, 5.257, 6.15], [0.851, 8.943, 12.06], [3.793, 6.082, 8.287], [0.735, 10.498, 11.722], [9.205, 3.68, 9.835], [8.205, 10.35, 15.023], [3.939, 5.173, 5.174], [8.042, 10.459, 7.665], [7.034, 8.044, 7.542], [0.086, 0.824, 7.601], [4.993, 6.322, 7.244], [9.786, 8.22, 6.036], [7.77, 4.099, 6.658], [8.118, 8.691, 9.848], [9.235, 4.966, 8.877], [4.225, 0.571, 9.072], [6.305, 4.276, 6.0], [5.329, 0.082, 6.28], [8.681, 3.124, 11.317], [7.97, 1.132, 6.553], [10.423, 5.112, 7.785], [2.026, 8.199, 11.116], [2.7, 8.891, 17.767], [9.608, 5.314, 18.197], [5.792, 7.101, 23.794], [1.9, 6.543, 18.864], [7.633, 1.533, 18.726], [4.902, 5.508, 17.853], [2.565, 0.527, 15.017], [4.999, 3.718, 15.638], [8.555, 1.849, 22.032], [1.835, 8.846, 23.421], [4.421, 0.097, 22.321], [1.728, 3.606, 19.391], [9.668, 3.599, 22.321], [5.66, 5.404, 19.747], [5.833, 5.344, 21.838], [7.277, 7.052, 16.829], [9.955, 2.087, 17.995], [7.105, 6.775, 19.652], [8.234, 7.095, 23.847], [2.982, 0.097, 23.845], [3.306, 5.348, 22.033], [7.676, 10.219, 16.631], [0.541, 7.099, 23.793], [2.507, 1.634, 17.851], [5.792, 3.597, 23.796], [0.584, 8.845, 21.836], [2.983, 3.597, 23.849], [1.834, 5.347, 23.421], [8.234, 0.096, 23.845], [7.087, 8.846, 23.422], [4.245, 9.406, 13.575], [1.835, 1.845, 23.421], [4.689, 1.546, 13.673], [0.583, 5.348, 21.834], [9.964, 7.064, 20.146], [6.079, 8.635, 19.786], [4.634, 7.146, 20.226], [3.305, 1.848, 22.032], [8.557, 8.846, 22.032], [8.554, 5.348, 22.031], [0.567, 5.24, 19.702], [0.605, 10.498, 17.936], [9.75, 3.648, 20.217], [9.959, 0.165, 20.134], [8.233, 3.598, 23.848], [5.833, 1.839, 21.839], [6.146, 8.66, 16.182], [0.582, 1.838, 21.837], [3.673, 0.059, 18.376], [9.955, 8.464, 17.662], [7.085, 1.845, 23.423], [8.701, 7.169, 18.406], [0.995, 1.606, 19.349], [3.064, 6.735, 17.169], [8.64, 3.482, 18.465], [6.147, 5.318, 15.992], [4.42, 3.598, 22.325], [6.014, 2.027, 19.752], [2.983, 7.096, 23.846], [5.833, 8.845, 21.838], [5.292, 9.005, 17.992], [9.671, 0.098, 22.32], [7.086, 5.347, 23.423], [3.305, 8.847, 22.031], [0.542, 3.599, 23.79], [4.42, 7.099, 22.322], [5.793, 0.098, 23.794], [0.542, 0.097, 23.793], [2.36, 0.095, 19.912], [9.096, 0.027, 18.241], [4.562, 3.598, 20.13], [9.671, 7.098, 22.319], [6.297, 1.974, 16.08], [7.635, 1.271, 14.554], [2.758, 3.185, 14.437], [2.125, 7.494, 15.627], [7.4, 3.931, 16.819], [7.262, 2.37, 11.339], [1.059, 8.77, 19.443], [7.231, 9.118, 14.433], [3.22, 7.54, 13.762], [1.321, 8.603, 13.527], [7.029, 3.857, 19.668], [7.898, 9.091, 19.144], [5.15, 2.683, 11.827], [4.831, 7.135, 15.625], [6.827, 5.582, 14.037], [6.215, 8.975, 12.274], [5.063, 0.08, 20.083], [3.445, 3.566, 17.997], [1.111, 9.505, 15.902]]}, "structure_after_r2SCAN": {"cell_angstrom": [10.5, 10.5, 29.0], "elements": "O O O O Si O O Si O O O Si O O Si O O Si O O O O O O O O O O Si O Si O Si O O Si O Si O O O O Si O Si O O Si O O Si Si Si O O Si O O O O O Si Si O Si Si O Si Si Si O O O O O O O O O O O Hf Hf O Hf Hf O O O O O O O O O O O O O Hf O Hf O Hf O O O Hf O O O O Hf O O O O O Hf O Hf O Hf Hf Hf Hf Hf Hf Hf Hf O O O Hf Hf O O Hf O O O Hf O Hf Y O Sr O O O Y O Y O O O Y O O Sr O Y Y", "tags": "1011110101001111001100110100100110001000100101010101011100000001010010011121111122212121112221212222221212111222111122121121111121221222222211121111111111111111111", "positions_angstrom": [[1.256, 1.757, 9.899], [8.316, 8.392, 5.33], [5.262, 1.754, 17.689], [1.922, 2.427, 12.4], [0.894, 1.608, 11.566], [8.628, 4.412, 12.125], [6.318, 6.711, 5.151], [4.149, 0.075, 14.228], [1.421, 1.264, 5.405], [9.935, 10.014, 14.524], [6.534, 1.057, 5.83], [5.37, 5.598, 5.843], [3.79, 9.822, 9.917], [4.232, 5.346, 9.632], [8.895, 7.519, 10.724], [2.79, 4.83, 16.314], [9.181, 1.003, 5.472], [1.27, 0.757, 8.702], [10.025, 8.289, 11.509], [6.246, 4.974, 11.224], [0.269, 9.429, 5.606], [5.67, 9.144, 5.638], [7.798, 6.976, 11.782], [3.184, 7.575, 8.648], [2.613, 5.385, 7.446], [4.748, 7.191, 11.572], [7.86, 4.992, 8.008], [8.038, 2.604, 7.188], [4.727, 5.653, 11.183], [3.978, 0.631, 5.606], [2.709, 4.539, 6.062], [9.35, 6.316, 9.775], [2.595, 8.704, 9.624], [3.137, 3.019, 6.359], [5.168, 0.045, 7.904], [8.206, 8.943, 8.23], [1.409, 9.651, 9.016], [0.126, 0.5, 5.989], [1.202, 4.577, 5.47], [2.591, 0.856, 7.775], [9.831, 2.03, 11.679], [9.595, 8.329, 7.652], [6.825, 8.054, 5.913], [3.941, 4.727, 12.238], [2.78, 1.459, 6.274], [4.471, 1.911, 9.805], [8.992, 4.563, 5.668], [7.408, 5.449, 12.308], [10.44, 6.802, 5.678], [5.132, 10.466, 15.556], [10.389, 5.257, 6.15], [0.948, 8.906, 11.991], [3.793, 6.082, 8.287], [0.96, 10.481, 11.718], [9.242, 3.635, 9.755], [8.375, 10.263, 14.591], [3.939, 5.173, 5.174], [8.042, 10.459, 7.665], [7.034, 8.044, 7.542], [0.086, 0.824, 7.601], [4.993, 6.322, 7.244], [9.786, 8.22, 6.036], [7.77, 4.099, 6.658], [8.114, 8.711, 9.831], [9.235, 4.966, 8.877], [4.2, 0.599, 9.046], [6.305, 4.276, 6.0], [5.329, 0.082, 6.28], [8.662, 3.037, 11.204], [7.97, 1.132, 6.553], [10.423, 5.112, 7.785], [2.043, 8.12, 10.995], [2.932, 8.812, 17.364], [9.9, 5.263, 17.743], [6.094, 7.043, 23.361], [2.178, 6.524, 18.578], [7.862, 1.501, 18.138], [5.156, 5.417, 17.509], [2.655, 0.33, 14.738], [5.182, 3.522, 15.368], [8.856, 1.791, 21.599], [2.136, 8.788, 22.987], [4.722, 0.039, 21.888], [2.008, 3.54, 19.03], [9.97, 3.541, 21.888], [5.999, 5.338, 19.363], [6.134, 5.286, 21.405], [7.488, 6.98, 16.417], [10.233, 2.048, 17.514], [7.407, 6.713, 19.216], [8.535, 7.037, 23.413], [3.284, 0.039, 23.412], [3.607, 5.29, 21.6], [7.88, 10.114, 16.202], [0.843, 7.041, 23.359], [2.748, 1.607, 17.344], [6.094, 3.539, 23.363], [0.886, 8.787, 21.402], [3.284, 3.539, 23.415], [2.135, 5.289, 22.987], [8.535, 0.038, 23.412], [7.388, 8.788, 22.989], [4.355, 9.162, 13.442], [2.136, 1.787, 22.988], [4.688, 1.295, 13.262], [0.884, 5.29, 21.401], [10.224, 7.014, 19.698], [6.349, 8.577, 19.358], [4.941, 7.074, 19.793], [3.607, 1.79, 21.599], [8.858, 8.788, 21.598], [8.855, 5.29, 21.597], [0.841, 5.186, 19.286], [0.847, 10.432, 17.516], [10.033, 3.571, 19.766], [10.202, 0.14, 19.688], [8.535, 3.54, 23.415], [6.134, 1.781, 21.405], [6.334, 8.524, 15.764], [0.884, 1.78, 21.403], [3.929, 0.005, 17.896], [10.196, 8.404, 17.176], [7.387, 1.787, 22.989], [8.972, 7.105, 17.963], [1.243, 1.566, 18.903], [3.323, 6.667, 16.887], [8.935, 3.445, 18.017], [6.277, 5.164, 15.701], [4.721, 3.54, 21.892], [6.316, 1.952, 19.346], [3.284, 7.038, 23.413], [6.135, 8.787, 21.405], [5.529, 8.895, 17.576], [9.972, 0.04, 21.886], [7.387, 5.289, 22.99], [3.607, 8.789, 21.598], [0.844, 3.541, 23.357], [4.722, 7.041, 21.888], [6.094, 0.04, 23.361], [0.843, 0.039, 23.359], [2.626, 0.085, 19.436], [9.344, -0.033, 17.798], [4.89, 3.525, 19.73], [9.972, 7.04, 21.886], [6.607, 1.842, 15.851], [7.79, 1.194, 14.16], [2.618, 2.85, 14.622], [2.271, 7.266, 15.369], [7.655, 3.877, 16.408], [7.208, 2.369, 11.174], [1.323, 8.732, 19.057], [7.369, 9.055, 14.012], [3.368, 7.241, 13.536], [1.451, 8.395, 13.384], [7.339, 3.773, 19.239], [8.17, 9.036, 18.706], [5.138, 2.75, 11.776], [4.977, 7.009, 15.321], [6.833, 5.495, 13.775], [6.191, 9.13, 11.946], [5.345, 0.004, 19.643], [3.749, 3.49, 17.705], [1.221, 9.259, 15.562]]}, "run_times": ["melt and quench of 2 cells with the learned potential PET-MAD, 64 runs (163 atoms): 2,223 to 6,086 s each on 4 vCPUs (AMD EPYC, Intel Xeon).", "r²SCAN relaxation, 128 runs (163 atoms): 107 to 1,267 s each on 16 vCPUs (AMD EPYC, Intel Xeon).", "HSE06 single point, 4 runs (163 atoms): 440 to 743 s each on 16 vCPUs (AMD EPYC)."]}